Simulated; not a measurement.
{"formula": "CsCeI4", "space_group": "C2/c", "property": "magnetic ground state among collinear orders", "method": {"name": "r²SCAN+U (U = 1 eV on Ce)", "program": "dft", "known_error": "On oxides and halides of Ce and uranium we have tested it on only two measured magnets, which are too few to give its error."}, "notes": ["The moments are spins alone, and a site's is that within a sphere whose radius is about 0.4 of its atom's shortest bond.", "The values with spin–orbit coupling rest on a further run, with no atom moved and the spins started along c. All the others leave it out. A small change in Ce's spin doesn't show that the coupling matters little.", "In our tests on UO₂, CeO₂ and CeF₃, the gap in r²SCAN+U was about 1 to 3 eV too narrow (against the measured gaps in Chen and Kaltsoyannis, J. Phys. Chem. C 126, 11426, 2022; Lukens et al., Chemical Science, 2023; and Itoh et al., Journal of Luminescence, 2009)."], "caution": "Some of these results are doubtful; see the notes after them.", "values": {"magnetic_order": "ferromagnetic", "kind_of_order_is_decided_in_this_method": false, "net_moment_μB_per_formula_unit": 1.0, "magnetisation_T": 0.04, "site_moments_μB": {"Ce": 1.02}, "with_spin_orbit": {"sizes_of_spin_moments_μB": {"Ce": 1.01}, "net_spin_moment_μB_per_formula_unit": 0.99}, "without_it_on_the_same_k_points": {"sizes_of_spin_moments_μB": {"Ce": 1.02}, "net_spin_moment_μB_per_formula_unit": 1.0}, "list_of_orders": [{"order": "spins opposed in none of the Ce–Ce pairs at 3.88 Å and all at 9.33 Å", "energy_meV_per_magnetic_atom": 0.0}, {"order": "spins opposed in none of the Ce–Ce pairs at 3.88 Å and half at 9.33 Å", "energy_meV_per_magnetic_atom": 0.0}, {"order": "parallel spins", "energy_meV_per_magnetic_atom": 0}, {"order": "spins opposed in half of the Ce–Ce pairs at 3.88 Å and none at 9.33 Å", "energy_meV_per_magnetic_atom": 1.0}, {"order": "spins opposed in all of the Ce–Ce pairs at 3.88 Å and none at 9.33 Å", "energy_meV_per_magnetic_atom": 1.9}]}, "structure": {"cell": {"a": 9.863, "b": 15.83, "c": 7.756, "beta": 104.54}, "sites": [["Cs", "4e", 0, 0.1359, 0.25], ["Ce", "4e", 0, 0.4964, 0.25], ["I", "8f", 0.1015, 0.3435, 0.5357], ["I", "8f", 0.236, 0.0645, 0.9149]], "relaxed_in": "r²SCAN+U (U = 1 eV on Ce)", "starting_structure": "a calculated one from the Alexandria database"}, "ground_state": {"method": "r²SCAN+U", "program": "dft", "energy_above_hull_meV_per_atom": 58}, "notes_on_the_results": {"notes": ["By their coarse meshes of k-points, the list's energies can be several meV off.", "The magnetic order is undecided, since the lowest states are too close to rank with confidence. One of them has opposed spins and no net moment, and the values are for another.", "This is the lowest state found from ten collinear starts. The list's distances and energies, per Ce, are from rougher runs with fewer k-points, on the structure relaxed from parallel spins. With the full k-points, and relaxed only where that promised a gain, the best other state lies within 0.1 meV per Ce of it. In the rougher runs, an opposed order at +2.0 meV per Ce has a gap in r²SCAN+U that is 0.16 eV wider than parallel spins'. The list leaves out further states, from +1.0 up.", "The electrons with a U may settle in several states, and this is the lowest that a search found in this cell. The moment on Ce is the spin alone, without the orbital moment, which opposes the spin and is usually larger. A run that starts from free atoms' orbitals, with high parallel spins, ends instead in another insulating state. That lies 8 meV per atom above the lowest state that a search of the orbitals finds, with both on a starting guess that a learned potential had relaxed and DFT hadn't."]}}